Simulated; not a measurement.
{"film": "MoSi2", "face": "tetragonal MoSi₂(112)", "precursor": "Mo(PF3)6", "co_reactants": ["Si2H6"], "about": "A calculated cycle of thermal atomic layer deposition (ALD), in growth on one face of the film itself, so it says nothing of nucleation on another material. Its values are calculated, and use a measurement only where they say so. The precursor and the process may never have been tried, and volatility wasn't calculated. * marks an adsorbed species, (g) a gas and (s) a solid. Formulas show which atoms are joined, and no multiple bonds.", "caveat": "In rev-vdW-DF2's tests of this slab with Cl, CO and an adatom, a finer k-mesh than the energies' moved an energy of adsorption by up to 0.02 eV (1.8%), a wider cell (where the site was the same) by 0.03 eV (2.3%), and more held layers by 0.09 eV (7.4%), where the percentages are of those energies' mean size. Its outer atoms shift off their symmetric places, in patterns that lie within 0.02 eV a cell of one another. The film is taken to be this form of the crystal, though it may grow in another, or be amorphous.", "series": ["Thermal ALD on tetragonal MoSi₂(112) with Si2H6, in which the metal's precursor changes", "Thermal ALD on tetragonal MoSi₂(112) from Mo(PF3)6, in which the co-reactant changes", "Thermal ALD from Mo(PF3)6 and Si2H6, in which the film or its face changes"], "conditions": "Mo(PF3)6 at 10 Pa for 2 s, then Si2H6 at 100 Pa for 10 s, each followed by 5 s in vacuum.", "method": {"slab": "The slab was cut from the crystal at rev-vdW-DF2's lattice (a = 3.215, c = 7.867 Å), and is 8.3 Å thick, with its lowest 57% of atoms held and Si outermost. In rev-vdW-DF2 it had the lowest surface energy of 19 endings of 9 low-index faces that aren't polar, each in its smallest cell, at chemical potentials midway between those of the film's equilibria with its two neighbouring solids.", "dft": "Plane-wave PAW DFT in our DFT code. Each adsorbed fragment and each step was calculated alone on a slab about 11 to 14 Å wide. Learned potentials proposed poses and paths, and rev-vdW-DF2 gave the structures and the adsorbates' harmonic vibrations. r²SCAN+rVV10, optB88-vdW and RPBE are single points on those. optB88-vdW is close kin to rev-vdW-DF2, so their agreement shows little. RPBE has no dispersion, and can leave a molecule unbound on those structures, which acts as a false barrier to its landing, so its kinetics means little for bulky precursors.", "network": "The steps were listed by rule: the loss of each ligand, the scissions of small fragments, chosen transfers of H and of ligands, and the ways to volatile products. A step outside that list may be faster. A metal complex or silane that any of our cycles doses is taken only in the pose in which it lands, even where a step makes it on the face. Some have a form that is lower by 0.2 to about 2 eV, so such a step can be far too slow.", "rates": "Harmonic transition-state theory, on the adsorbates' own modes less a saddle's lowest, with those under 50 cm⁻¹ raised to that, and ideal gases with their full entropy. There's no tunnelling, and equivalent paths count once. Diffusion and a molecule's landing in its adsorbed state are assumed to have no barrier. An atom joins or leaves a solid, with no barrier, as a bare adatom. On a flat face a lone one usually lies well above the solid, so the last ligand may leave more easily at a real step or island. A metal atom can also do so with one of the face's O, as at a kink, and in a further run with one halogen. Either can give etching, which may or may not be real. Where DFT's layers of a compound film's own elements, or of Al or Zn, gather into islands, atoms also pass straight between those and the solids, which can speed etching as well as growth, though a step's values are a lone adatom's. Other atoms first have to leave theirs.", "simulation": "Our own mean-field rate equations, with 15 sites a nm² and nothing fitted to measurements, ran from the clean face for up to 100 cycles. Residues can go on building up for thousands, so even a growth that isn't marked as still changing may later fall, or stop. By-products never return, one with a metal, Si or B but no C or H leaves no faster than its vapour pressure in that functional allows (where it isn't also a reactant, and the calculated solids and 100 Pa of O2 can make it up; RPBE's is often many powers of ten above the others', and can give false etching), and the face keeps its structure. In a cycle, residues stay on top and block the face, and a solid that their chemical potentials favour is only noted. The precursor was also run by itself, on the steps that all its cycles on this face share, and once more with its metal's carbides, nitrides, oxides and phosphides free to grow and one atomic layer of the film within reach. Any carbon of its own can also become graphite, with no barrier, in a third such run, and in no other. In those three its own O, and its N except on a nitride, are crowded as its other fragments are. No other solid has a surface of its own, so the model can miss the growth of an oxide that ends a real window. The cycles ended sooner only where they repeated exactly, or were very slow to integrate. Any others are marked as still changing if their deposit varied by over 5% plus 0.005 atoms a nm² in the last 30, unless they swing. A swing's mean can depend on the time steps. The metal and each calculated compound of the film's two elements can grow, with no barrier to nucleation or to mixing, though a bare metal atom reaches a compound only through its pure solid, and one atomic layer of the earlier film can react in each cycle, or in the whole of a reactant's run by itself. Many windows rest on that depth. Si or B that nothing takes up stays adsorbed, so its dose limits itself by assumption. Bare foreign adatoms that are under 1e-20 a site name no solid, unless the face also holds islands of them, or bare carbon chains.", "crowding": "A fragment's binding weakens as in DFT's layers of it, or of one with the same two or more atoms other than H, and steeply beyond the densest, which a small cell can make too sharp for a large ligand. Any other, and NH3, is raised by the layer's spreading pressure times its van der Waals footprint, and if it's volatile by at most its binding. Any attraction in DFT's layers is left out, unless single atoms gather into islands. A gas with a calculated vapour pressure counts as volatile above 1e-4 Pa, a sharp switch that can itself start or stop the growth. Only this cycle's own layers lend their curves, so another cycle on this face may crowd the same fragment differently. A molecule that may lie on top of the layer takes almost no room, so one that evaporates slowly can pile up past a layer. A metal complex's saddle is raised as its reactants are, and any other by the mean of its two sides. There are no hydrogen bonds between unlike species, so NH3 and H2O are hindered too much. In 5678 of our rev-vdW-DF2 calculations of a fragment or a saddle in a layer of another, made after this rule was chosen, the mean rise was 0.52 eV, and 0.80 eV by this rule, whose mean error was 0.50 eV (77% of the rises' mean size). 40% of those layers were of O, CO, Cl or F, and 75% on pure metals. A full layer can jam, since a step's products need their whole size in it, which can give a false lack of growth. Growth can be very sensitive to those sizes: making one residue 7% smaller cut one cycle's a hundredfold, and giving fragments that differ only in H their own sizes, in place of one, moved some onsets by over 200 K, in several functionals alike. The model also assumes that H crowds only H, that bare metal atoms crowd only each other, that a co-reactant's own O, N, halogen, Si, B, Al or Zn species crowd only each other (but for O beside a halide or oxide precursor), and that all the rest crowd each other. In DFT's layers those groups do crowd each other. The assumption stands in for a real layer's defects and for reactions on top of it, so the groups' amounts can add up to more than a real face holds. One further run has a single group."}, "checks_against_measurements": ["This model missed our pass mark against published processes (70% of each outcome right, and temperatures within 50 K, better than guessing their median and 75% in order). So did an earlier version, whose cases guided its changes. It ran at its own doses, on flat faces, and is fitted to no case, but wasn't built blind to any. Growth counted, self-limited or not, at any temperature that the paper tried, unless one foreign solid stayed favoured. The figures are rev-vdW-DF2's. Its new cases are too few for a pass. Of 6 processes that grew the metal, it grew it in 3, but all of those are just old cases with one more dose. In 6 that grew an oxide or a nitride, it grew no metal, but nothing else either. For 7 precursors, its temperatures of decomposition were a mean 219 K from the published ones (42% of the absolute temperature; +162 K with its sign), or 120 K (23%; +40 K) if their carbon can become graphite, against 85 K for guessing their median. Many of the published ones are only upper bounds, and one is disputed. On the old cases, which are no test of the changes, it grew the metal in 19 of the 24 that did (RPBE in 4, and rev-vdW-DF2 in 2 if every adsorbate crowds every other), and wrongly in 3 of the 11 that didn't. It was off by 78 K (16%; +58 K) in 18 lowest reported temperatures of growth, against 47 K for guessing, and by 267 K (50%; +255 K) in 8 of decomposition, or 126 K (24%; +37 K) with graphite, against 86 K. Temperatures outside 50 to 650 °C count as those ends, and without graphite 9 of the 15 precursors didn't decompose below 650 °C. Most of the processes that grew the metal burn the ligands of Ru, Rh or Ir, and none confirms the model's growth from a chloride, or of a silicide or an aluminide.", "Against the tabulated enthalpies of 26 whole reactions of 12 precursors (halides, carbonyls and RuO₄), for each molecule of precursor, the mean absolute error was 1.57 eV (47% of the mean size) in rev-vdW-DF2, 1.59 (47%) in r²SCAN+rVV10, 1.94 (57%) in optB88-vdW and 1.76 (52%) in RPBE. Every one was too far uphill in every method, so the methods' spread doesn't show this error. VASP repeated three of them in all but RPBE, and was a further 0.05 to 0.36 eV uphill (2% to 13% of the error). In rev-vdW-DF2, 93 differences between them of over 0.3 eV (5.1 on average) were 15% off, and 95% had the right sign. So rev-vdW-DF2 missed our pass mark (0.5 eV and 15%). For 3 that burn two precursors' ligands, the mean absolute error was 5.53 eV (8.9% of the mean size) in rev-vdW-DF2, 4.46 (7.1%) in r²SCAN+rVV10, 5.67 (9.1%) in optB88-vdW and 4.88 (7.8%) in RPBE. So rev-vdW-DF2 missed our pass mark (the same).", "Against 15 barriers of small molecules on Ru, Rh, Ir and NiAl, derived from measurements (three are those of functionals that match molecular beams, one of them RPBE), the mean absolute error was 0.41 eV (46% of the mean size) in rev-vdW-DF2, 0.50 (55%) in r²SCAN+rVV10, 0.35 (39%) in optB88-vdW and 0.16 (18%) in RPBE. On average rev-vdW-DF2 put the 7 from the gas 0.56 eV (77%) too low, the 5 splittings on the surface 0.29 eV (31%) too low and the 3 recombinations 0.28 eV (22%) too high. In rev-vdW-DF2, 29 differences between them of over 0.2 eV (0.87 on average) were 58% off, and 86% had the right sign. So rev-vdW-DF2 missed our pass mark (0.2 eV and 25%, with differences under 50% off and 85% right in sign). RPBE met it. Trends between faces are barely tested. No measured case had a halogen, a precursor or a large ligand, or was on Mo or a silicide.", "Against 9 binding energies of H, O and small molecules on Ru, Rh and Ir, derived from measurements, the mean absolute error was 0.33 eV (29% of the mean size) in rev-vdW-DF2, 0.49 (43%) in r²SCAN+rVV10, 0.33 (29%) in optB88-vdW and 0.29 (25%) in RPBE. In rev-vdW-DF2, all of them were too strong. RPBE's error is mostly that of NH₃ and two alkanes, which it binds too weakly or not at all. In rev-vdW-DF2, 7 differences between them of over 0.2 eV (0.61 on average) were 25% off, and 100% had the right sign. So rev-vdW-DF2 missed our pass mark (0.2 eV and 25%, with differences under 50% off and 85% right in sign). Trends between faces are barely tested. No measured case had a halogen, a precursor or a large ligand, or was on Mo or a compound."], "this_network": {"fragments": 36, "steps": {"with a saddle": 36, "with no saddle on their lowest proposed path": 1, "with an estimated top": 1, "dropped, since a fragment of theirs falls apart by itself": 1}, "layers": 9}, "how_steps_are_given": "Each functional's list is the reaction energy and the barrier (electronic, in eV), and log10 of the rate constant per second at 200, 300 and 400 °C. All are for the bare face, and count from reactants that lie apart, so crowding changes them. A rate is the constant times each reactant's coverage, and a landing's is for one site at its dose's pressure. The bonds and the prefactor are rev-vdW-DF2's, and the prefactor goes with the electronic barrier at 300 °C. The lists of fastest steps rank only scissions, chosen transfers and desorption, and not additions or most other reverse steps, which may be faster.", "cycle": {"simulation": "rev-vdW-DF2's at 400 °C", "outcome": "no growth of MoSi2", "route": "A closed route for one unit of film, which doesn't run at any useful rate. It's pieced together from the commonest steps in any of that simulation's cycles, with a preference for taking up a co-reactant and for ordinary by-products.", "net": {"reaction": "Mo(PF3)6(g) + Si2H6(g) → MoSi2(s) + 6 PF3(g) + 3 H2(g)", "electronic energy, and free energy at 200, 300 and 400 °C with each gas at 1 bar, in eV": {"rev-vdW-DF2": [1.13, -4.27, -5.28, -6.28], "r²SCAN+rVV10": [2.4, -3.0, -4.01, -5.01], "optB88-vdW": [1.65, -3.75, -4.76, -5.76], "RPBE": [0.33, -5.07, -6.08, -7.08]}, "agreement": "The functionals agree on the sign at 300 °C, where they differ by up to 2.07 eV, or 41% of its mean size.", "by_other_methods": {"about": "Enthalpy at 298 K, partly from measurement. The gases and the solid's free atoms are in each method, in Gaussians, with rev-vdW-DF2's vibrations. The atoms condense by their elements' measured enthalpies of sublimation (CRC Handbook, 2000), and a compound forms from its elements in rev-vdW-DF2. It has no spin–orbit coupling, whose lowering of a heavy atom would put deposition further downhill. No rate or simulation uses it. Against the tabulated enthalpies of 12 reductions of gaseous halides and oxides by H₂, the mean absolute error was 0.46 eV (20% of the mean size) in ωB97M-V, 0.55 (23%) in ωB97M(2) and 0.35 (15%) in CCSD(T). So ωB97M-V missed our pass mark (0.5 eV and 15%). On the 26 reactions by which the slabs' methods were checked, the mean absolute error was 0.72 eV (21% of the mean size) in ωB97M-V, 0.85 (25%) in ωB97M(2) and 0.32 (9.4%) in CCSD(T). On the 3 that burn ligands, the mean absolute error was 1.68 eV (2.7% of the mean size) in ωB97M-V, 1.68 (2.7%) in ωB97M(2) and 0.32 (2.1%) in CCSD(T) (on the 1 that gave a value). No scored case had Rh or Ir.", "enthalpy_at_25_°C_eV": {"ωB97M-V": 0.32, "ωB97M(2)": 1.02}}}, "doses": [{"dose": "Mo(PF3)6", "sum": "Mo(PF3)6(g) + 2 Si* → MoSi2(s) + 6 PF3(g)", "steps": [{"step": "Mo(PF3)6(g) → Mo(PF3)6*", "rev-vdW-DF2": [-0.51, 0.0, 3.5, 2.9, 2.4], "r²SCAN+rVV10": [-0.64, 0.0, 3.5, 3.5, 3.4], "optB88-vdW": [-0.73, 0.0, 3.5, 3.5, 3.4], "RPBE": [0.34, 0.34, -5.5, -4.6, -3.9]}, {"step": "Mo(PF3)6* → Mo(PF3)5* + PF3*", "rev-vdW-DF2": [-0.23, 1.35, -1.1, 1.4, 3.1], "r²SCAN+rVV10": [-0.14, 1.48, -2.5, 0.2, 2.1], "optB88-vdW": [-0.24, 1.25, 0.0, 2.2, 3.9], "RPBE": [0.88, 1.63, -4.1, -1.1, 1.0], "bonds_at_the_saddle": "Mo–P 3.65 Å", "log10_prefactor": 13.2}, {"step": "Mo(PF3)5* → Mo(PF3)4* + PF3*", "rev-vdW-DF2": [-0.02, 1.31, 0.4, 2.8, 4.5], "r²SCAN+rVV10": [-0.2, 1.44, -1.0, 1.7, 3.5], "optB88-vdW": [0.2, 1.29, 0.6, 3.0, 4.7], "RPBE": [0.41, 1.07, 3.0, 4.9, 6.3], "bonds_at_the_saddle": "Mo–P 3.96 Å", "log10_prefactor": 14.3}, {"step": "Mo(PF3)4* → Mo(PF3)3* + PF3*", "rev-vdW-DF2": [-0.57, 0.35, 9.9, 10.5, 11.0], "r²SCAN+rVV10": [-0.57, 0.46, 8.8, 9.6, 10.2], "optB88-vdW": [-0.41, 0.31, 10.3, 10.9, 11.2], "RPBE": [-0.42, 0.23, 11.2, 11.6, 11.9], "bonds_at_the_saddle": "Mo–P 3.11 Å", "log10_prefactor": 13.6}, {"step": "Mo(PF3)3* → Mo(PF3)2* + PF3*", "rev-vdW-DF2": [0.2, 0.89, 4.8, 6.4, 7.5], "r²SCAN+rVV10": [0.29, 1.1, 2.5, 4.5, 6.0], "optB88-vdW": [0.21, 0.82, 5.5, 7.0, 8.1], "RPBE": [0.09, 0.76, 6.1, 7.5, 8.5], "bonds_at_the_saddle": "Mo–P 3.10 Å", "log10_prefactor": 14.2}, {"step": "Mo(PF3)2* → Mo(PF3)* + PF3*", "rev-vdW-DF2": [1.3, 1.4, -0.6, 1.8, 3.6], "r²SCAN+rVV10": [1.39, 1.6, -2.6, 0.3, 2.4], "optB88-vdW": [1.31, 1.37, -0.8, 1.7, 3.5], "RPBE": [1.33, 1.33, -0.9, 1.6, 3.4], "bonds_at_the_saddle": "Mo–P 3.56 Å", "log10_prefactor": 14.2}, {"step": "Mo(PF3)* → Mo* + PF3*", "rev-vdW-DF2": [1.21, 1.36, -0.5, 1.9, 3.6], "r²SCAN+rVV10": [1.28, 1.59, -3.1, -0.1, 2.0], "optB88-vdW": [1.22, 1.29, -0.5, 1.9, 3.5], "RPBE": [1.43, 1.43, -2.8, 0.0, 1.9], "bonds_at_the_saddle": "Mo–P 3.99 Å", "log10_prefactor": 13.8}, {"step": "PF3* → PF3(g)", "times": "6", "rev-vdW-DF2": [0.4, 0.4, 13.0, 13.1, 13.1], "r²SCAN+rVV10": [0.6, 0.6, 11.4, 12.3, 12.9], "optB88-vdW": [0.38, 0.38, 13.0, 13.1, 13.1], "RPBE": [-0.29, 0.0, 13.0, 13.1, 13.1], "log10_prefactor": 16.6}, {"step": "Mo* → Mo(s)", "reaction_energy_eV": {"rev-vdW-DF2": -0.7, "r²SCAN+rVV10": -0.64, "optB88-vdW": -0.71, "RPBE": -0.48}}, {"step": "1/2 Mo(s) + Si* → 1/2 MoSi2(s)", "times": "2", "reaction_energy_eV": {"rev-vdW-DF2": -0.72, "r²SCAN+rVV10": -0.85, "optB88-vdW": -0.66, "RPBE": -0.72}}]}, {"dose": "Si2H6", "sum": "Si2H6(g) → 3 H2(g) + 2 Si*", "steps": [{"step": "Si2H6(g) → Si2H6*", "rev-vdW-DF2": [-0.39, 0.0, 5.0, 5.0, 4.9], "r²SCAN+rVV10": [-0.38, 0.0, 5.0, 5.0, 4.9], "optB88-vdW": [-0.46, 0.0, 5.0, 5.0, 4.9], "RPBE": [0.21, 0.21, 0.2, 0.8, 1.3]}, {"step": "Si2H6* → SiH3SiH2* + H*", "rev-vdW-DF2": [-1.16, 0.42, 8.3, 8.9, 9.4], "r²SCAN+rVV10": [-1.33, 0.43, 8.2, 8.8, 9.3], "optB88-vdW": [-1.14, 0.5, 7.4, 8.2, 8.8], "RPBE": [-1.17, 0.47, 7.7, 8.4, 9.0], "bonds_at_the_saddle": "Si–H 1.65 Å", "log10_prefactor": 12.6}, {"step": "SiH3SiH2* → SiH2* + SiH3*", "rev-vdW-DF2": [-0.49, 0.59, 6.3, 7.4, 8.2], "r²SCAN+rVV10": [-0.58, 0.6, 6.2, 7.3, 8.1], "optB88-vdW": [-0.42, 0.65, 5.6, 6.8, 7.7], "RPBE": [-0.38, 0.7, 5.2, 6.5, 7.4], "bonds_at_the_saddle": "Si–Si 2.40 Å", "log10_prefactor": 12.6}, {"step": "SiH3* → SiH2* + H*", "rev-vdW-DF2": [-0.35, 0.28, 8.9, 9.3, 9.6], "r²SCAN+rVV10": [-0.47, 0.24, 9.2, 9.6, 9.9], "optB88-vdW": [-0.28, 0.4, 7.5, 8.2, 8.7], "RPBE": [-0.2, 0.49, 6.6, 7.4, 8.0], "bonds_at_the_saddle": "Si–H 1.99 Å", "log10_prefactor": 11.7}, {"step": "SiH2* → SiH* + H*", "times": "2", "rev-vdW-DF2": [-0.22, 0.57, 6.9, 7.9, 8.6], "r²SCAN+rVV10": [-0.29, 0.65, 6.1, 7.3, 8.1], "optB88-vdW": [-0.13, 0.63, 6.4, 7.4, 8.2], "RPBE": [-0.25, 0.64, 6.2, 7.3, 8.1], "bonds_at_the_saddle": "Si–H 2.00 Å", "log10_prefactor": 13.0}, {"step": "SiH* → Si* + H*", "times": "2", "rev-vdW-DF2": [-0.4, 0.44, 8.8, 9.6, 10.1], "r²SCAN+rVV10": [-0.34, 0.53, 7.9, 8.8, 9.5], "optB88-vdW": [-0.42, 0.46, 8.6, 9.4, 10.0], "RPBE": [-0.44, 0.44, 8.8, 9.6, 10.1], "bonds_at_the_saddle": "Si–H 1.57 Å", "log10_prefactor": 13.4}, {"step": "2 H* → H2*", "times": "3", "rev-vdW-DF2": [0.98, 1.68, -3.9, -0.9, 1.2], "r²SCAN+rVV10": [1.19, 1.86, -5.8, -2.5, -0.1], "optB88-vdW": [1.0, 1.76, -4.7, -1.6, 0.6], "RPBE": [0.97, 1.75, -4.6, -1.5, 0.7], "bonds_at_the_saddle": "H–H 0.95 Å", "log10_prefactor": 13.8}, {"step": "H2* → H2(g)", "times": "3", "rev-vdW-DF2": [0.06, 0.06, 11.5, 11.4, 11.4], "r²SCAN+rVV10": [0.06, 0.06, 11.5, 11.5, 11.4], "optB88-vdW": [0.08, 0.08, 11.3, 11.3, 11.2], "RPBE": [-0.02, 0.0, 12.3, 12.1, 12.0], "log10_prefactor": 12.0}]}]}, "competing_reactions": {"fastest_steps_of_each_reactant_and_ligand": {"Mo(PF3)6*": [{"step": "Mo(PF3)6* → Mo(PF3)6(g)", "rev-vdW-DF2": [0.51, 0.51, 12.9, 13.1, 13.1], "r²SCAN+rVV10": [0.64, 0.64, 11.6, 12.5, 13.1], "optB88-vdW": [0.73, 0.73, 10.6, 11.7, 12.5], "RPBE": [-0.34, 0.0, 13.0, 13.1, 13.1], "log10_prefactor": 17.6}, {"step": "Mo(PF3)6* → Mo(PF3)5* + PF3*", "values": "as above"}], "Si2H6*": [{"step": "Si2H6* → Si2H6(g)", "rev-vdW-DF2": [0.39, 0.39, 11.4, 12.0, 12.3], "r²SCAN+rVV10": [0.38, 0.38, 11.6, 12.1, 12.4], "optB88-vdW": [0.46, 0.46, 10.7, 11.3, 11.8], "RPBE": [-0.21, 0.0, 13.0, 13.1, 13.1], "log10_prefactor": 15.4}, {"step": "Si2H6* → SiH3SiH2* + H*", "values": "as above"}, {"step": "Si2H6* → 2 SiH3*", "note": "Its top is the highest of several saddles.", "rev-vdW-DF2": [-1.29, 0.57, 6.0, 7.0, 7.7], "r²SCAN+rVV10": [-1.45, 0.52, 6.5, 7.4, 8.1], "optB88-vdW": [-1.28, 0.67, 5.0, 6.2, 7.0], "RPBE": [-1.35, 0.73, 4.2, 5.6, 6.5], "bonds_at_the_saddle": "Si–Si 2.58 Å", "log10_prefactor": 12.0}], "PF3*": [{"step": "PF3* → PF3(g)", "values": "as above"}, {"step": "PF3* → PF2* + F*", "rev-vdW-DF2": [-1.21, 0.04, 12.2, 12.2, 12.3], "r²SCAN+rVV10": [-1.17, 0.08, 11.7, 11.9, 12.0], "optB88-vdW": [-1.32, 0.05, 12.0, 12.1, 12.2], "RPBE": [-1.53, 0.04, 12.2, 12.2, 12.3], "bonds_at_the_saddle": "P–F 1.75 Å", "log10_prefactor": 12.6}]}, "the_precursor_alone": {"about": "One dose and purge of the precursor on the clean face at 400 °C, in rev-vdW-DF2's simulation.", "gases_given_off_less_taken_up_per_nm2": {}, "left_on_each_nm2": {}}, "by_thermodynamics": {"about": "Each reactant's most favourable overall reaction by itself or with the film, whatever its rate, among the calculated solids and this network's gases, by rev-vdW-DF2's free energy at 300 °C.", "Mo(PF3)6": {"reaction": "9/4 MoSi2(s) + Mo(PF3)6(g) → 11/4 MoP2(s) + 1/2 MoP(s) + 9/2 SiF4(g)", "electronic energy, and free energy at 200, 300 and 400 °C with each gas at 1 bar, in eV": {"rev-vdW-DF2": [-14.17, -16.69, -17.16, -17.63], "r²SCAN+rVV10": [-14.27, -16.79, -17.26, -17.73], "optB88-vdW": [-14.75, -17.27, -17.74, -18.21], "RPBE": [-13.53, -16.05, -16.52, -16.99]}, "agreement": "The functionals agree on the sign at 300 °C, where they differ by up to 1.22 eV, or 7% of its mean size."}, "Si2H6": {"reaction": "Si2H6(g) → 2 Si(s) + 3 H2(g)", "electronic energy, and free energy at 200, 300 and 400 °C with each gas at 1 bar, in eV": {"rev-vdW-DF2": [-0.58, -1.56, -1.74, -1.92], "r²SCAN+rVV10": [-0.48, -1.46, -1.64, -1.82], "optB88-vdW": [-0.52, -1.49, -1.67, -1.86], "RPBE": [-0.12, -1.1, -1.28, -1.46]}, "agreement": "The functionals agree on the sign at 300 °C, where they differ by up to 0.46 eV, or 29% of its mean size."}}, "decomposition_in_the_gas": {"method": "Single points in Gaussian bases in our DFT code, on PBE0-D3(BJ) structures, for the single steps that a search with the learned potential OrbMol-v2 found likeliest. Saddles have transition-state theory's rates, and bonds that break without one a ceiling, from rejoining at every collision. The rates are for 10 Pa of the vapour in 100 Pa of N2, and are forward ones alone, so less is lost where the products rejoin. Surfaces, chains and routes of several steps aren't counted, and can be far faster. Against 5 measured rates of silanes' and aluminium alkyls' eliminations at high pressure, the rates were off by a mean factor of 18.1 in ωB97M-V, 19.8 in PBE0-D3(BJ) and 86.0 in r²SCAN-D4. As free-energy barriers, in ωB97M-V, 8 differences between them of over 0.2 eV (0.68 on average) were 29% off, and 100% had the right sign. So ωB97M-V missed our pass mark (tenfold, with differences under 50% off and 85% right in sign). No transition metal's rate was checked, nor the slowing at low pressure. These rates aren't in the simulation.", "Mo(PF3)6": {"fastest_at_400_°C": "Mo(PF3)6 → Mo(PF3)5 + PF3", "log10 of a ceiling on the calculated channels' forward rate per second at 200, 300 and 400 °C": {"ωB97M-V": [0.9, 4.5, 6.5], "PBE0-D3(BJ)": [0.1, 3.7, 6.2], "r²SCAN-D4": [0.7, 4.3, 6.5], "ωB97M(2)": [-0.1, 3.6, 6.1]}}, "Si2H6": {"fastest_at_400_°C": "Si2H6 → SiH4 + SiH2", "doubts": ["Some of these results are doubtful; see the notes after them."], "log10 of the calculated channels' forward rate per second at 200, 300 and 400 °C": {"ωB97M-V": [-7.6, -3.8, -1.2], "PBE0-D3(BJ)": [-9.8, -5.4, -2.5], "r²SCAN-D4": [-9.9, -5.5, -2.6], "ωB97M(2)": [-8.0, -4.1, -1.5], "CCSD(T)": [-8.0, -4.1, -1.5]}, "notes_on_the_results": {"doubts": ["This molecule is one of the check's. At 327 °C and high pressure, ωB97M-V's rate for single molecules is 25 times too fast."]}}}}, "simulated_growth": {"about": "Simulated every 25 °C. Growth is the metal's atoms a nm² in the last cycle, and counts from 0.15. It's unlimited, as in chemical vapour deposition, if it's over 30 or if a dose of the precursor by itself still deposits over a quarter as much after 200 to 1,900 s of it, on the shared steps, which lack any traps or routes that this cycle's add. That deposit may then still be changing, by tenfold or more. What one reactant deposits otherwise is named at about that share, and etching is a net loss of the metal. Such rates assume an endless supply of gas. Self-limited growth needn't be saturated, since the cycle may clear the residues that stop a reactant by itself. A window is where growth is self-limited, the metal's share of the deposit is within 9 at.% of the film's, the precursor doesn't go on depositing with its residues, and no foreign solid is named. One is named only if it's favoured at the end of every dose (in unlimited growth, of the precursor's), among the elements and the incomplete set of compounds, nearly all binary, that were calculated. The face also has to hold over one atom a nm² of each of its foreign elements, even if only in whole ligands, so a solid may be favoured within a window too. Of several, the one that gains most for each of its atoms is named, though another may be more stable. All four functionals put every checked deposition from a halide, a carbonyl or RuO4 too far uphill, by about half of its enthalpy's mean size, so a lack of growth, or etching, may be false even where they agree.", "doubt": "Near or below the simulated amounts of Si*, DFT's layers rebuild the face or react, so their saturation is unsure, and a real face may go on reacting.", "rev-vdW-DF2": {"outcomes": {"50 to 650 °C": "no growth of MoSi2"}, "°C": [100, 150, 200, 250, 300, 350, 400], "Mo in a cycle": [0, 0, 0, 0, 0, 0, 0], "Si in a cycle": [0, 0, 0, 0, 0, 0, 0], "Mo from the precursor alone": [0, 0, 0, 0, 0, 0, 0], "at_400_°C_where_the_cycles_give_no_growth": {"left_on_each_nm2": {"Si*": 17}, "most_limiting_step": "Mo(PF3)6* → Mo(PF3)5* + PF3*, in the dose and purge of Mo(PF3)6. Its barrier on the bare face is 1.35 eV. Made ten times faster both ways, it raises the growth a few cycles later from 7.5e-07 to 7.5e-06, the most of 19 tried that pile up no residue. Over the last 20 of 200 more cycles the mean growth is 7.5e-06 with that haste, and 7.5e-07 without."}}, "r²SCAN+rVV10": {"outcomes": {"50 to 650 °C": "no growth of MoSi2"}, "°C": [100, 150, 200, 250, 300, 350, 400], "Mo in a cycle": [0, 0, 0, 0, 0, 0, 0], "Si in a cycle": [0, 0, 0, 0, 0, 0, 0], "Mo from the precursor alone": [0, 0, 0, 0, 0, 0, 0], "at_400_°C_where_the_cycles_give_no_growth": {"left_on_each_nm2": {"Si*": 17}, "most_limiting_step": "Mo(PF3)6* → Mo(PF3)5* + PF3*, in the dose and purge of Mo(PF3)6. Its barrier on the bare face is 1.48 eV. Made ten times faster both ways, it raises the growth a few cycles later from 7.1e-07 to 7.1e-06, the most of 19 tried that pile up no residue. Over the last 20 of 200 more cycles the mean growth is 7.1e-06 with that haste, and 7.1e-07 without."}}, "optB88-vdW": {"outcomes": {"50 to 650 °C": "no growth of MoSi2"}, "°C": [100, 150, 200, 250, 300, 350, 400], "Mo in a cycle": [0, 0, 0, 0, 0, 0, 0], "Si in a cycle": [0, 0, 0, 0, 0, 0, 0], "Mo from the precursor alone": [0, 0, 0, 0, 0, 0, 0], "at_400_°C_where_the_cycles_give_no_growth": {"left_on_each_nm2": {"Si*": 17}, "most_limiting_step": "Mo(PF3)6* → Mo(PF3)5* + PF3*, in the dose and purge of Mo(PF3)6. Its barrier on the bare face is 1.25 eV. Made ten times faster both ways, it raises the growth a few cycles later from 0.00018 to 0.0018, the most of 20 tried that pile up no residue. Over the last 20 of 200 more cycles the mean growth is 0.0016 with that haste, and 0.00018 without."}}, "RPBE": {"outcomes": {"50 to 650 °C": "no growth of MoSi2"}, "°C": [100, 150, 200, 250, 300, 350, 400], "Mo in a cycle": [0, 0, 0, 0, 0, 0, 0], "Si in a cycle": [0, 0, 0, 0, 0, 0, 0], "Mo from the precursor alone": [0, 0, 0, 0, 0, 0, 0], "at_400_°C_where_the_cycles_give_no_growth": {"left_on_each_nm2": {"Si*": 6.4}}}, "rev-vdW-DF2, if every adsorbate crowds every other": {"50 to 650 °C": "no growth of MoSi2"}}, "one_simulated_cycle": {"about": "Cycle 100 of rev-vdW-DF2's simulation at 400 °C, on each nm². Only the largest amounts are given.", "doses": [{"dose": "Mo(PF3)6", "gases_given_off_less_taken_up": {}, "left_after_its_purge": {"Si*": 17}, "change_in_solids": {}}, {"dose": "Si2H6", "gases_given_off_less_taken_up": {}, "left_after_its_purge": {"Si*": 17}, "change_in_solids": {}}]}, "simulated_window_up_to_400_°C": {"rev-vdW-DF2": "none", "r²SCAN+rVV10": "none", "optB88-vdW": "none", "RPBE": "none", "agreement": "No functional has one.", "rev-vdW-DF2, if every adsorbate crowds every other": "none"}}